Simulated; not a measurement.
{"formula": "MgCd3Te4", "space_group": "Amm2", "property": "point defect", "of": {"defect": "Al on Mg's site"}, "method": {"name": "r²SCAN+rVV10 supercell at one k-point, searched from several starting structures in PBEsol, corrected for its size, and set against HSE06's band edges", "program": "VASP 6.6.1, with our DFT code for the band edges and the permittivity, and pydefect 0.10.1 for the correction", "known_error": "Twenty donors' levels were 0.15 eV from measured ones on average, but the seven deeper than 0.1 eV were 0.4 off and the worst 1.4; formation energies were 0.5 eV off for Schottky and Frenkel pairs, nearly all in halides, and a like calculation of neutral oxygen vacancies was 0.8 eV off."}, "notes": ["Charges from +1 to −1 were calculated, in a supercell of 48 atoms whose images lie 12.2 Å apart. There, at one mean-value k-point, away from Γ, VASP relaxed ten defect structures with PBEsol, and then, with r²SCAN+rVV10, the best at each charge that the defect held. A relaxation stops, often at its first step in the second functional, once it is predicted to gain under 4 meV more in the first or 8 meV in the second, and that gain is counted. One that runs out of steps may have up to 50 meV left. The size correction (after Kumagai and Oba) uses a static permittivity of 9.5.", "Only the nearest neighbours are listed, so longer bonds may be left out.", "The remaining notes are on the crystal's structure and ground state.", "The gap in r²SCAN+rVV10 is typically 20 to 30% too narrow, by our tests.", "With spin–orbit coupling a gap in r²SCAN+rVV10 is usually too narrow, so it needn't be nearer the real one than the gap without."], "values": {"host_band_gap_eV": 1.92, "stable_charges": [1, 0], "transition_levels": [{"charges": "+1/0", "above_valence_band_eV": 1.9, "below_conduction_band_eV": 0.02, "kind": "shallow donor"}], "formation_energy_with_fermi_level_at_valence_band_top_eV": {"+1": -1.0, "0": 0.89, "-1": 3.46}, "formation_energy_with_fermi_level_in_mid_gap_eV": -0.05, "growth_for_these_energies": {"favours_the_defect": "most", "chemical_potentials_from_elements_at_0_K_eV": {"Al": 0.0, "Mg": -1.11}, "in_equilibrium_with": ["elemental Al", "solid CdTe from the Materials Project", "solid CdAl₂Te₄ from the Materials Project"]}}, "structure": {"cell": {"a": 4.596, "b": 9.184, "c": 12.992}, "sites": [["Mg", "2a", 0, 0, 0], ["Cd", "2a", 0, 0, 0.498], ["Cd", "4e", 0.5, 0.2488, 0.249], ["Te", "2b", 0.5, 0, 0.1212], ["Te", "2b", 0.5, 0, 0.6239], ["Te", "4d", 0, 0.247, 0.8752]], "relaxed_in": "r²SCAN+rVV10", "starting_structure": "a calculated one, made by putting other elements into a structure from the Materials Project or the Crystallography Open Database and relaxing it with the learned potential PET-OMat"}, "ground_state": {"method": "r²SCAN+rVV10", "program": "our DFT code", "energy_above_hull_meV_per_atom": 2, "magnetic_order": "none"}, "notes_on_the_results": {"notes": ["Aligned by the mean electrostatic potential, HSE06's valence-band top lies 0.23 eV below r²SCAN+rVV10's, and its conduction-band bottom 0.16 eV above r²SCAN+rVV10's, whose gap is 1.52 eV with the supercell's settings. These values leave out spin–orbit coupling, which narrows the ground state's gap by 0.25 eV. Unless it is said below, a deep level stays put while those edges move, so its depth changes by that edge's shift.", "The level (+1/0) is shallow: no deeper state of its electron was found by a search that began in PBEsol, and a hydrogen-like model with a calculated band mass of 0.13 free-electron masses binds it by roughly 0.02 eV. No negative state was found to be stable in the gap (though the crossing (+1/−1) lies only 0.32 eV inside the conduction band).", "At a charge of +1, it has 4 Te at 2.66 Å, where Mg had 4 Te at 2.79 Å.", "At a charge of −1 it or the atoms near it can rearrange, but the best such structure that was found misses being stable by 0.66 eV where it comes nearest: it has 3 Te at 2.82 to 2.84 Å, 1 Mg at 3.06 Å and 2 Cd at 3.26 Å, where Mg had 4 Te at 2.79 Å (of which 1 Te is now 4.42 Å away), and lies 2.0 Å off the site.", "These energies put the crystal 2 meV per atom above its competing phases of other formulas, which is within the functional's error, so it is taken as level with them, which narrows the chemical potentials' range or fixes them.", "With the Fermi level less than 1.00 eV above the valence-band top its energy is below zero, so it would form until it had pushed the Fermi level back."]}, "run_times": {"this_property": ["Our DFT code, r²SCAN single point, 2 runs (8 atoms): 6 s (32 k-points) and 13 s (128 k-points) on 4 vCPUs (AMD EPYC).", "Our DFT code, r²SCAN single point with band energies, 3 runs (8 atoms): from 6 s (32 k-points, bands at 10 k-points) to 23 s (32 k-points, bands at 63 k-points) on 4 vCPUs, summing to 42 s.", "Our DFT code, HSE06 single point with band energies (8 atoms, 45 k-points, bands at 1 k-point): 48 s on 16 vCPUs (AMD EPYC).", "Our DFT code, r²SCAN DFPT Γ-point phonons, permittivity and Born charges with their ground state (8 atoms, 54 k-points, 250-point k-mesh for the density and further k-points of its own for the field's response): 3.9 min on 4 vCPUs (AMD EPYC 9R45).", "pydefect, finite-size charge corrections, 12 runs: 2 to 3 s each on 4 vCPUs, summing to 26 s.", "Its runs, timed or not, include those on the perfect crystal, and any on an element, but not those behind its hull of competing phases."]}}